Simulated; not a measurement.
{"formula": "NaAl(SO4)2", "space_group": "C2/m", "property": "band gap", "method": {"name": "HSE06, without phonons or spin–orbit coupling, but for the values that name the coupling", "program": "dft"}, "notes": ["Coordinates of k are in the reciprocal axes of the conventional cell."], "caution": "The crystal's structure or ground state is in some doubt; see the notes after the results.", "structure": {"cell": {"a": 7.862, "b": 5.042, "c": 7.038, "beta": 92.43}, "sites": [["Na", "2a", 0, 0, 0], ["Al", "2c", 0, 0, 0.5], ["S", "4i", 0.3611, 0, 0.716], ["O", "4i", 0.2308, 0, 0.559], ["O", "4i", 0.2936, 0, 0.9027], ["O", "8j", 0.0295, 0.2605, 0.3074]], "relaxed_in": "r²SCAN", "starting_structure": "a calculated one from the Materials Project"}, "values": {"band_gap_eV": 7.8, "gap_type": "indirect", "valence_top_at": "zone-boundary point k = (1, 0, 0)", "conduction_bottom_at": "Γ", "least_direct_gap_eV": 8.05, "least_direct_gap_at": "Γ", "band_gap_with_spin_orbit_eV": 7.8}, "ground_state": {"method": "r²SCAN", "program": "dft", "energy_above_hull_meV_per_atom": 0, "band_gap_eV": 6.6, "magnetic_order": "none"}, "notes_on_the_results": {"notes": ["Spin–orbit coupling doesn't change the gap in r²SCAN on this structure, and so is taken not to change HSE06's.", "The remaining notes are on the crystal's structure and ground state.", "Learned potentials relaxed some other structures of this formula and put them higher, and DFT didn't calculate them, so one may still be lower."], "on_the_method": {"known_error": "In our tests on 19 crystals other than halides to which it gave over 6 eV, HSE06 missed the measured gap, mostly an edge of absorption, by 0.65 eV on average, and was usually too narrow."}}, "run_times": {"this_property": ["HSE06 single point with band energies (12 atoms, 48 k-points, bands at 2 k-points): 9 s on 16 vCPUs (AMD EPYC).", "r²SCAN+SOC single point with band energies (12 atoms, 75 k-points, with a search for the band edges): 39 s on 16 vCPUs (AMD EPYC).", "Together these used 13 vCPU-minutes.", "Of these, the runs added for a study of the band edges with spin–orbit coupling used 10 vCPU-minutes."]}}